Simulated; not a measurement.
{"formula": "Ti6In2O", "space_group": "Fm-3m", "property": "electric field gradients and quadrupole couplings", "method": {"name": "r²SCAN", "program": "dft", "known_error": "In our tests on 74 crystals, 83 quadrupole couplings of various elements lay typically 10% from the measured ones, and within 25% four times in five, though small ones can be far off."}, "notes": ["The gradients are for atoms at rest. Vzz is the tensor's principal value of largest size. A coupling is the size of eQVzz/h, for the isotope's tabulated quadrupole moment Q (Stone, IAEA, INDC(NDS)-0833, 2021).", "Spin–orbit coupling is left out, which can move the gradients at and beside In. In our tests it moved some heavy elements' by next to nothing, and Bi's in Bi₂Se₃ by over half.", "The remaining notes are on the crystal's structure and ground state.", "In an intermetallic compound, boride, carbide or silicide of a transition metal, the gap in r²SCAN can be too wide as well as too narrow."], "caution": "The crystal's structure or ground state is in some doubt; see the notes after the results.", "structure": {"cell": {"a": 8.329}, "sites": [["Ti", "24e", 0.2599, 0, 0], ["In", "8c", 0.25, 0.25, 0.25], ["O", "4a", 0, 0, 0]], "relaxed_in": "r²SCAN", "starting_structure": "a calculated one from the Alexandria database"}, "values": {"sites": {"Ti": {"Vzz_1e21_V_per_m2": -4.09, "asymmetry": 0.0, "Vzz_axis": "along ⟨100⟩ (towards a neighbouring O)", "isotope": "49Ti", "quadrupole_coupling_size_MHz": 24.4, "highest_NQR_line_MHz": 5.24}, "In": {"Vzz_1e21_V_per_m2": 0.0}, "O": {"Vzz_1e21_V_per_m2": 0.0}}}, "ground_state": {"method": "r²SCAN", "program": "dft", "energy_above_hull_meV_per_atom": 29, "magnetic_order": "none"}, "notes_on_the_results": {"notes": ["Among the atoms of Ti, Vzz lies along 3 different directions.", "The remaining notes are on the crystal's structure and ground state.", "The crystal lies 29 meV per atom above another structure of this formula, one from OQMD in space group C2/m."]}, "run_times": {"this_property": ["r²SCAN single point with electric field gradients (9 atoms, 7×7×7 k-mesh): 7 s on 4 vCPUs (AMD EPYC)."]}}